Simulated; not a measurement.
{"formula": "K6Au2I3Cl", "space_group": "C2/m", "property": "Bader charges", "method": {"name": "r²SCAN+rVV10, with Bader's analysis of the density", "program": "our DFT code", "known_error": "In our tests on over 100 crystals, our DFT code's and VASP's mean charges of an element differed by 0.01 e in the median, and by about 0.3 e at most, in perchlorates, where our DFT code's match a calculation with all the electrons."}, "notes": ["A Bader charge is not an oxidation state: in a salt it's usually smaller, and in an alloy it also counts how the atoms share the space.", "Our own script averages the atoms' charges, and gives any maximum of the density on a bond between two like atoms of a non-metal or metalloid to those atoms.", "The values leave out spin–orbit coupling.", "The remaining notes are on the crystal's structure and ground state.", "In our tests on compounds of Rh, Ir, Pd, Pt or Au with oxygen or a halogen, the gap in r²SCAN+rVV10 was typically 30 to 50% narrower than HSE06's, which may itself be too wide.", "With spin–orbit coupling a gap in r²SCAN+rVV10 is usually too narrow, so it needn't be nearer the real one than the gap without."], "values": {"mean_charges_e": {"K": 0.82, "Au": -0.81, "I": -0.81, "Cl": -0.87}, "mean_basin_volumes_Å3": {"K": 22.3, "Au": 52.1, "I": 59.5, "Cl": 42.3}}, "structure": {"cell": {"a": 8.278, "b": 14.324, "c": 8.212, "beta": 109.61}, "sites": [["K", "4i", 0.2558, 0, 0.2325], ["K", "8j", 0.237, 0.339, 0.2284], ["Au", "4g", 0, 0.1657, 0], ["I", "2c", 0, 0, 0.5], ["I", "4h", 0, 0.3289, 0.5], ["Cl", "2b", 0, 0.5, 0]], "relaxed_in": "r²SCAN+rVV10", "starting_structure": "a calculated one from the Alexandria database"}, "ground_state": {"method": "r²SCAN+rVV10", "program": "our DFT code", "energy_above_hull_meV_per_atom": 58, "magnetic_order": "none"}, "run_times": {"this_property": ["Our DFT code, r²SCAN+rVV10 single point with Bader charges (12 atoms, 100 k-points): 17 s on 16 vCPUs (Intel Xeon)."]}}